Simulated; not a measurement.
{"pair": "Xe–Lu", "atomic_numbers": [54, 71], "series": ["Short-range repulsion between Xe and another atom", "Short-range repulsion between Lu and another atom"], "about": "The energy of two neutral atoms as they're pushed together, over that of the separate atoms in the same method. It sets how an ion scatters and slows in plasma etching, sputtering and implantation. Each value is that of the lowest electronic state found with the nuclei at rest. A real collision can be too fast to stay in that state, and can eject electrons, and in a solid the neighbours change the last few eV.", "method": "All-electron calculations in PySCF, spin-unrestricted, with scalar relativity (spin-free X2C), Gaussian nuclei, density fitting and no spin–orbit coupling. The basis is Dyall's uncontracted all-electron triple-zeta one, to which we added even-tempered diffuse functions, and d and f functions in its gaps. It has no counterpoise correction. Of the functionals, r²SCAN is the main one, and only ωB97M-V has a term for dispersion.", "search": "At each distance r²SCAN searched the spins and the numbers of filled σ, π, δ and φ orbitals, in the like double-zeta basis, with real orbitals and the symmetry C2v. It moved one electron at a time, tried the neighbouring distances' configurations and orbitals, and tried opposite spins on the two atoms. The other methods ranked up to twelve of its configurations within 2 eV of its lowest, in that basis. Its own lowest few and each of theirs were then run in the triple-zeta basis, where each method gives its lowest. They all start from r²SCAN's orbitals, so they can miss a state that it puts higher or lacks, as where Hartree–Fock would part the two spins further, or slide into another of the same symmetry. No solution's stability was tested, so one may be a saddle point, and too high. For each free atom, up to eight within 2 eV were run in every method. A d-block atom was also run from every high-spin filling of its s and d orbitals, and of their hybrids. Under about 100 eV, Hartree–Fock then made a like search of its own for the pair, and gives the lower of its two results. MP2 and CCSD(T) weren't run on that search's states.", "correlated_methods": "CCSD(T) is unrestricted MP2 in the triple-zeta basis, plus the difference between CCSD(T) and MP2 in the double-zeta one, without its highest empty orbitals. For the pair it's the lowest over the configurations that are lowest in r²SCAN, ωB97M-V or MP2. A run with an amplitude over 0.6 has broken down, and isn't counted, for the pair or for an atom. CCSD(T) also needs the same Hartree–Fock determinant in both bases. So under 100 eV it isn't given where a jump in the difference between their MP2 correlation energies suggests otherwise, as at about 0.2% of points. MP2 and CCSD(T) correlate the outer 31 of the 125 electrons, and are given only at distances where a gap still lies between those and the rest. In MP2 tests of four heavy pairs that freeze shallow shells, that raised the repulsion by up to 4% at 20 to 110 eV, and by up to 16% at a few eV.", "formulas": "ZBL, Kr–C and Molière aren't calculations of this pair. They're the general screened Coulomb formulas that simulators of sputtering and implantation use, with the last two on Firsov's screening length, as in SDTrimSP's manual (Mutzke et al., report IPP 2019-02).", "numerical_checks": "A sample of 89 pairs was searched again, about twice as widely. Atoms with open d shells are the hardest to search, and there is one such atom in 39 of those pairs, and two in 14. Of the sample's 1845 distances, the second search was over 0.05 eV lower at 5 (at worst by 0.08 eV, for Mg–La at 2.2 Å, or 4% of its energy of 2.11 eV), and the first at 4 (at worst by 0.12 eV, for Br–Zr at 2 Å, or 7.1% of its energy of -1.67 eV). At 24 test geometries of 12 pairs, a much finer grid, exact integrals on the same density, and dropping fewer nearly dependent functions each moved r²SCAN's repulsion by at most 0.004 eV, and at most 0.7%.", "lab_check": "This sort of pair hasn't been checked against measurements, which we have only for pairs of noble gases. Pairs of noble gases missed our check against 26 curves of 14 pairs, which were fitted to the scattering of fast beams between 1954 and 1974, and mostly come from one review (Leonas, Sov. Phys. Usp. 15, 266 (1973)). At the middles of those curves, from 0.4 to 78 eV, r²SCAN's closest approach is off by a mean 5.4% (the mark was 5%, the signed mean is +3.7% and the worst 13%), CCSD(T)'s by 5.4% and the ZBL formula's by 9.7%. In its changes between pairs, of a mean 0.61 Å, r²SCAN is off by 21% (the mark was a third), with the right sign in 219 of the 222 over 0.1 Å.", "doubts": ["Some of these results are doubtful; see the notes after them."], "free_atoms_in_r²SCAN": {"Xe": {"spin": 0, "highest_filled_level_eV": -8.59}, "Lu": {"spin": 1, "highest_filled_level_eV": -2.62}}, "energies_eV": [{"distance_Å": 0.4, "r²SCAN": 8303.9, "LDA": 8284.7, "PBE0": 8298.9, "ωB97M-V": 8304.6, "Hartree–Fock": 8307.9, "MP2": 8313.1, "CCSD(T)": 8311.9, "ZBL": 9233.4, "Kr–C": 8064.0, "Molière": 9766.6}, {"distance_Å": 0.45, "r²SCAN": 5710.6, "LDA": 5696.3, "PBE0": 5707.9, "ωB97M-V": 5712.6, "Hartree–Fock": 5715.5, "ZBL": 6503.8, "Kr–C": 5609.2, "Molière": 7058.1}, {"distance_Å": 0.5, "r²SCAN": 4057.8, "LDA": 4045.9, "PBE0": 4056.0, "ωB97M-V": 4059.9, "Hartree–Fock": 4063.3, "ZBL": 4686.6, "Kr–C": 3990.5, "Molière": 5177.7}, {"distance_Å": 0.6, "r²SCAN": 2203.4, "LDA": 2194.6, "PBE0": 2202.8, "ωB97M-V": 2206.2, "Hartree–Fock": 2210.7, "ZBL": 2565.4, "Kr–C": 2129.9, "Molière": 2876.7}, {"distance_Å": 0.7, "r²SCAN": 1256.1, "LDA": 1249.1, "PBE0": 1256.5, "ωB97M-V": 1259.3, "Hartree–Fock": 1265.6, "ZBL": 1480.5, "Kr–C": 1198.8, "Molière": 1647.0}, {"distance_Å": 0.8, "r²SCAN": 743.3, "LDA": 737.6, "PBE0": 744.2, "ωB97M-V": 746.4, "Hartree–Fock": 753.3, "MP2": 747.6, "CCSD(T)": 750.6, "ZBL": 888.9, "Kr–C": 700.6, "Molière": 963.1}, {"distance_Å": 0.9, "r²SCAN": 462.5, "LDA": 457.5, "PBE0": 463.4, "ωB97M-V": 465.2, "Hartree–Fock": 472.1, "MP2": 464.9, "CCSD(T)": 468.2, "ZBL": 550.9, "Kr–C": 420.6, "Molière": 572.3}, {"distance_Å": 1.0, "r²SCAN": 300.4, "LDA": 295.9, "PBE0": 301.2, "ωB97M-V": 302.7, "Hartree–Fock": 309.4, "MP2": 302.2, "CCSD(T)": 305.1, "ZBL": 350.7, "Kr–C": 257.5, "Molière": 344.3}, {"distance_Å": 1.1, "r²SCAN": 200.2, "LDA": 196.3, "PBE0": 201.1, "ωB97M-V": 202.4, "Hartree–Fock": 208.8, "MP2": 201.7, "CCSD(T)": 204.1, "ZBL": 228.5, "Kr–C": 160.0, "Molière": 209.2}, {"distance_Å": 1.2, "r²SCAN": 135.3, "LDA": 132.0, "PBE0": 136.1, "ωB97M-V": 137.3, "Hartree–Fock": 143.0, "MP2": 136.2, "CCSD(T)": 138.4, "ZBL": 152.1, "Kr–C": 100.5, "Molière": 128.2}, {"distance_Å": 1.3, "r²SCAN": 93.68, "LDA": 90.83, "PBE0": 94.38, "ωB97M-V": 95.39, "Hartree–Fock": 99.93, "MP2": 94.0, "CCSD(T)": 96.12, "ZBL": 103.2, "Kr–C": 63.67, "Molière": 79.1}, {"distance_Å": 1.4, "r²SCAN": 65.3, "LDA": 63.02, "PBE0": 65.98, "ωB97M-V": 66.97, "Hartree–Fock": 71.04, "MP2": 65.7, "CCSD(T)": 67.52, "ZBL": 71.28, "Kr–C": 40.64, "Molière": 49.1}, {"distance_Å": 1.5, "r²SCAN": 46.15, "LDA": 44.1, "PBE0": 46.78, "ωB97M-V": 47.55, "Hartree–Fock": 51.2, "MP2": 46.33, "CCSD(T)": 47.92, "ZBL": 50.0, "Kr–C": 26.08, "Molière": 30.64}, {"distance_Å": 1.6, "r²SCAN": 32.64, "LDA": 30.74, "PBE0": 33.09, "ωB97M-V": 33.69, "Hartree–Fock": 37.21, "MP2": 32.6, "CCSD(T)": 33.95, "ZBL": 35.56, "Kr–C": 16.83, "Molière": 19.2}, {"distance_Å": 1.8, "r²SCAN": 16.54, "LDA": 15.12, "PBE0": 16.87, "ωB97M-V": 17.29, "Hartree–Fock": 19.71, "MP2": 16.62, "CCSD(T)": 17.39, "ZBL": 18.65, "Kr–C": 7.085, "Molière": 7.626}, {"distance_Å": 2.0, "r²SCAN": 8.516, "LDA": 7.462, "PBE0": 8.742, "ωB97M-V": 9.015, "Hartree–Fock": 10.51, "MP2": 8.595, "CCSD(T)": 9.056, "ZBL": 10.16, "Kr–C": 3.022, "Molière": 3.067}, {"distance_Å": 2.2, "r²SCAN": 4.43, "LDA": 3.566, "PBE0": 4.514, "ωB97M-V": 4.7, "Hartree–Fock": 5.733, "MP2": 4.402, "CCSD(T)": 4.688, "ZBL": 5.697, "Kr–C": 1.302, "Molière": 1.246}, {"distance_Å": 2.4, "r²SCAN": 2.298, "LDA": 1.641, "PBE0": 2.348, "ωB97M-V": 2.462, "Hartree–Fock": 3.253, "MP2": 2.421, "CCSD(T)": 2.517, "ZBL": 3.263, "Kr–C": 0.566, "Molière": 0.51}, {"distance_Å": 2.6, "r²SCAN": 1.199, "LDA": 0.7, "PBE0": 1.236, "ωB97M-V": 1.3, "Hartree–Fock": 1.963, "MP2": 1.261, "CCSD(T)": 1.325, "ZBL": 1.899, "Kr–C": 0.248, "Molière": 0.21}, {"distance_Å": 2.8, "r²SCAN": 0.631, "LDA": 0.245, "PBE0": 0.66, "ωB97M-V": 0.696, "Hartree–Fock": 1.243, "MP2": 0.645, "CCSD(T)": 0.713, "ZBL": 1.118, "Kr–C": 0.109, "Molière": 0.087}, {"distance_Å": 3.0, "r²SCAN": 0.335, "LDA": 0.028, "PBE0": 0.357, "ωB97M-V": 0.376, "Hartree–Fock": 0.785, "MP2": 0.591, "CCSD(T)": 0.428, "ZBL": 0.664, "Kr–C": 0.048, "Molière": 0.036}, {"distance_Å": 3.25, "r²SCAN": 0.15, "LDA": -0.087, "PBE0": 0.165, "ωB97M-V": 0.17, "Hartree–Fock": 0.463, "MP2": 0.337, "CCSD(T)": 0.218, "ZBL": 0.35, "Kr–C": 0.018, "Molière": 0.012}, {"distance_Å": 3.5, "r²SCAN": 0.061, "LDA": -0.123, "PBE0": 0.07, "ωB97M-V": 0.065, "Hartree–Fock": 0.28, "MP2": 0.184, "CCSD(T)": 0.111, "ZBL": 0.186, "Kr–C": 0.006, "Molière": 0.004}, {"distance_Å": 3.75, "r²SCAN": 0.017, "LDA": -0.125, "PBE0": 0.023, "ωB97M-V": 0.009, "Hartree–Fock": 0.167, "MP2": 0.048, "CCSD(T)": 0.052, "ZBL": 0.099, "Kr–C": 0.002, "Molière": 0.001}], "closest_approach": {"about": "The turning point of a head-on collision with that energy in the centre-of-mass frame, by interpolating each method's energies.", "values": [{"energy_eV": 1, "distance_Å": {"r²SCAN": 2.656, "LDA": 2.519, "PBE0": 2.667, "ωB97M-V": 2.683, "Hartree–Fock": 2.894, "MP2": 2.66, "CCSD(T)": 2.688, "ZBL": 2.843, "Kr–C": 2.263, "Molière": 2.249}, "formulas'_errors_in_%_of_r²SCAN's_distance": {"ZBL": 7.0, "Kr–C": -14.8, "Molière": -15.3}, "of_the_methods_but_Hartree–Fock": {"spread_in_%_of_r²SCAN's_distance": 6.4, "against_ZBL": "all stop the atoms closer together"}}, {"energy_eV": 3, "distance_Å": {"r²SCAN": 2.319, "LDA": 2.246, "PBE0": 2.325, "ωB97M-V": 2.339, "Hartree–Fock": 2.431, "MP2": 2.329, "CCSD(T)": 2.344, "ZBL": 2.431, "Kr–C": 2.002, "Molière": 2.005}, "formulas'_errors_in_%_of_r²SCAN's_distance": {"ZBL": 4.8, "Kr–C": -13.7, "Molière": -13.5}, "of_the_methods_but_Hartree–Fock": {"spread_in_%_of_r²SCAN's_distance": 4.2, "against_ZBL": "all stop the atoms closer together"}}, {"energy_eV": 10, "distance_Å": {"r²SCAN": 1.951, "LDA": 1.918, "PBE0": 1.959, "ωB97M-V": 1.968, "Hartree–Fock": 2.016, "MP2": 1.954, "CCSD(T)": 1.97, "ZBL": 2.005, "Kr–C": 1.72, "Molière": 1.741}, "formulas'_errors_in_%_of_r²SCAN's_distance": {"ZBL": 2.8, "Kr–C": -11.9, "Molière": -10.8}, "of_the_methods_but_Hartree–Fock": {"spread_in_%_of_r²SCAN's_distance": 2.7, "against_ZBL": "all stop the atoms closer together"}}, {"energy_eV": 30, "distance_Å": {"r²SCAN": 1.624, "LDA": 1.607, "PBE0": 1.629, "ωB97M-V": 1.634, "Hartree–Fock": 1.667, "MP2": 1.624, "CCSD(T)": 1.636, "ZBL": 1.651, "Kr–C": 1.468, "Molière": 1.504}, "formulas'_errors_in_%_of_r²SCAN's_distance": {"ZBL": 1.7, "Kr–C": -9.6, "Molière": -7.4}, "of_the_methods_but_Hartree–Fock": {"spread_in_%_of_r²SCAN's_distance": 1.8, "against_ZBL": "all stop the atoms closer together"}}, {"energy_eV": 100, "distance_Å": {"r²SCAN": 1.282, "LDA": 1.274, "PBE0": 1.284, "ωB97M-V": 1.287, "Hartree–Fock": 1.3, "MP2": 1.283, "CCSD(T)": 1.289, "ZBL": 1.308, "Kr–C": 1.201, "Molière": 1.251}, "formulas'_errors_in_%_of_r²SCAN's_distance": {"ZBL": 2.1, "Kr–C": -6.3, "Molière": -2.4}, "of_the_methods_but_Hartree–Fock": {"spread_in_%_of_r²SCAN's_distance": 1.2, "against_ZBL": "all stop the atoms closer together"}}, {"energy_eV": 300, "distance_Å": {"r²SCAN": 1.0, "LDA": 0.997, "PBE0": 1.001, "ωB97M-V": 1.002, "Hartree–Fock": 1.008, "MP2": 1.002, "CCSD(T)": 1.004, "ZBL": 1.036, "Kr–C": 0.968, "Molière": 1.027}, "formulas'_errors_in_%_of_r²SCAN's_distance": {"ZBL": 3.6, "Kr–C": -3.2, "Molière": 2.7}, "of_the_methods_but_Hartree–Fock": {"spread_in_%_of_r²SCAN's_distance": 0.7, "against_ZBL": "all stop the atoms closer together"}}, {"energy_eV": 1000, "distance_Å": {"r²SCAN": 0.742, "LDA": 0.741, "PBE0": 0.743, "ωB97M-V": 0.743, "Hartree–Fock": 0.744, "ZBL": 0.776, "Kr–C": 0.733, "Molière": 0.793}, "formulas'_errors_in_%_of_r²SCAN's_distance": {"ZBL": 4.6, "Kr–C": -1.3, "Molière": 6.8}, "of_the_methods_but_Hartree–Fock": {"spread_in_%_of_r²SCAN's_distance": 0.2, "against_ZBL": "all stop the atoms closer together"}}, {"energy_eV": 3000, "distance_Å": {"r²SCAN": 0.548, "LDA": 0.547, "PBE0": 0.548, "ωB97M-V": 0.548, "Hartree–Fock": 0.548, "ZBL": 0.573, "Kr–C": 0.544, "Molière": 0.593}, "formulas'_errors_in_%_of_r²SCAN's_distance": {"ZBL": 4.6, "Kr–C": -0.7, "Molière": 8.2}, "of_the_methods_but_Hartree–Fock": {"spread_in_%_of_r²SCAN's_distance": 0.1, "against_ZBL": "all stop the atoms closer together"}}]}, "momentum_transfer_cross_section": {"about": "The classical scattering integral of 1 − cos θ over the impact area, at that energy in the centre-of-mass frame, by our own quadrature. A calculated curve counts only where it's positive, so the pair's attraction is left out. The nuclear stopping is the energy that the moving atom loses to one at rest, integrated over the impact area, and so is that area times half its loss in a head-on collision. It's for the elements' mean masses, and leaves out electronic stopping.", "values": [{"energy_eV": 100, "area_Å²": {"r²SCAN": 5.98, "LDA": 5.9, "PBE0": 6.0, "ωB97M-V": 6.03, "Hartree–Fock": 6.19, "MP2": 5.98, "CCSD(T)": 6.05, "ZBL": 6.17, "Kr–C": 5.11, "Molière": 5.48}, "formulas'_errors_in_%_of_r²SCAN's_area": {"ZBL": 3.2, "Kr–C": -14.5, "Molière": -8.3}, "nuclear_stopping": {"Xe on Lu": {"energy_in_the_laboratory_eV": 175, "eV_Å²": {"r²SCAN": 512.0, "ZBL": 529.0}}, "Lu on Xe": {"energy_in_the_laboratory_eV": 233, "eV_Å²": {"r²SCAN": 683.0, "ZBL": 705.0}}}}, {"energy_eV": 300, "area_Å²": {"r²SCAN": 3.72, "LDA": 3.69, "PBE0": 3.73, "ωB97M-V": 3.74, "Hartree–Fock": 3.79, "MP2": 3.73, "CCSD(T)": 3.75, "ZBL": 3.93, "Kr–C": 3.4, "Molière": 3.78}, "formulas'_errors_in_%_of_r²SCAN's_area": {"ZBL": 5.6, "Kr–C": -8.5, "Molière": 1.5}, "nuclear_stopping": {"Xe on Lu": {"energy_in_the_laboratory_eV": 525, "eV_Å²": {"r²SCAN": 957.0, "ZBL": 1010.0}}, "Lu on Xe": {"energy_in_the_laboratory_eV": 700, "eV_Å²": {"r²SCAN": 1280.0, "ZBL": 1350.0}}}}, {"energy_eV": 1000, "area_Å²": {"r²SCAN": 2.08, "LDA": 2.07, "PBE0": 2.08, "ωB97M-V": 2.09, "Hartree–Fock": 2.1, "ZBL": 2.27, "Kr–C": 2.02, "Molière": 2.33}, "formulas'_errors_in_%_of_r²SCAN's_area": {"ZBL": 9.0, "Kr–C": -3.1, "Molière": 11.9}, "nuclear_stopping": {"Xe on Lu": {"energy_in_the_laboratory_eV": 1750, "eV_Å²": {"r²SCAN": 1780.0, "ZBL": 1940.0}}, "Lu on Xe": {"energy_in_the_laboratory_eV": 2333, "eV_Å²": {"r²SCAN": 2380.0, "ZBL": 2590.0}}}}, {"energy_eV": 3000, "area_Å²": {"r²SCAN": 1.17, "LDA": 1.17, "PBE0": 1.17, "ωB97M-V": 1.17, "Hartree–Fock": 1.17, "ZBL": 1.28, "Kr–C": 1.15, "Molière": 1.36}, "formulas'_errors_in_%_of_r²SCAN's_area": {"ZBL": 9.4, "Kr–C": -1.6, "Molière": 16.5}, "nuclear_stopping": {"Xe on Lu": {"energy_in_the_laboratory_eV": 5251, "eV_Å²": {"r²SCAN": 3010.0, "ZBL": 3290.0}}, "Lu on Xe": {"energy_in_the_laboratory_eV": 6998, "eV_Å²": {"r²SCAN": 4010.0, "ZBL": 4390.0}}}}]}, "electronic_states": {"about": "In r²SCAN. The screening is the energy as a share of the bare nuclei's repulsion. The spin is the excess of electrons with one spin over those with the other, or 2S. Where S² is well over S(S + 1), the determinant mixes several spin states, and its spin needn't be the true ground state's. Other methods' spins are given where their lowest configuration's differs. A dipole is positive if the second atom's end is. The next configuration's energy is over the lowest's, and is given only where one that was run lies within 1 eV. It has to differ in its numbers of σ, π, δ or φ electrons, or of doubly filled orbitals.", "values": [{"distance_Å": 0.4, "screening": 0.0602, "electrons": "43 σ, 52 π, 24 δ, 6 φ", "S²": 1.76, "highest_filled_level_eV": -4.73, "dipole_D": 0.57, "spin_in_other_methods": {"LDA": 3, "PBE0": 3, "ωB97M-V": 3, "Hartree–Fock": 3, "MP2": 3, "CCSD(T)": 3}, "next_configuration_eV": 0.83, "starts_tried": 19}, {"distance_Å": 0.45, "screening": 0.0465, "electrons": "43 σ, 52 π, 24 δ, 6 φ", "S²": 1.75, "highest_filled_level_eV": -2.95, "dipole_D": 3.35, "next_configuration_eV": 0.81, "starts_tried": 16}, {"distance_Å": 0.5, "screening": 0.0367, "electrons": "44 σ, 52 π, 24 δ, 5 φ", "S²": 0.75, "highest_filled_level_eV": -2.83, "dipole_D": 7.37, "next_configuration_eV": 0.97, "starts_tried": 19}, {"distance_Å": 0.6, "screening": 0.0239, "electrons": "45 σ, 52 π, 24 δ, 4 φ", "S²": 0.75, "highest_filled_level_eV": -4.18, "dipole_D": 0.54, "starts_tried": 8}, {"distance_Å": 0.7, "screening": 0.0159, "electrons": "45 σ, 52 π, 24 δ, 4 φ", "S²": 0.75, "highest_filled_level_eV": -3.8, "dipole_D": -0.76, "starts_tried": 7}, {"distance_Å": 0.8, "screening": 0.0108, "electrons": "45 σ, 52 π, 24 δ, 4 φ", "S²": 0.75, "highest_filled_level_eV": -3.6, "dipole_D": -1.6, "starts_tried": 6}, {"distance_Å": 0.9, "screening": 0.00754, "electrons": "45 σ, 52 π, 24 δ, 4 φ", "S²": 0.75, "highest_filled_level_eV": -3.61, "dipole_D": -1.91, "starts_tried": 8}, {"screening": 0.00544, "electrons": "45 σ, 52 π, 24 δ, 4 φ", "S²": 0.75, "highest_filled_level_eV": -3.81, "dipole_D": -1.73, "starts_tried": 15}, {"distance_Å": 1.1, "screening": 0.00399, "electrons": "46 σ, 52 π, 23 δ, 4 φ", "S²": 0.77, "highest_filled_level_eV": -3.97, "dipole_D": -2.26, "next_configuration_eV": 0.24, "starts_tried": 21}, {"distance_Å": 1.2, "screening": 0.00294, "electrons": "46 σ, 52 π, 23 δ, 4 φ", "S²": 0.77, "highest_filled_level_eV": -3.48, "dipole_D": -1.45, "next_configuration_eV": 0.9, "starts_tried": 17}, {"distance_Å": 1.3, "screening": 0.00221, "electrons": "46 σ, 52 π, 23 δ, 4 φ", "S²": 0.79, "highest_filled_level_eV": -2.85, "dipole_D": -0.78, "spin_in_other_methods": {"Hartree–Fock": 3}, "next_configuration_eV": 0.07, "starts_tried": 19}, {"distance_Å": 1.4, "screening": 0.00166, "electrons": "47 σ, 52 π, 22 δ, 4 φ", "spin": 3, "S²": 3.76, "highest_filled_level_eV": -3.45, "dipole_D": 0.15, "next_configuration_eV": 0.89, "starts_tried": 20}, {"distance_Å": 1.5, "screening": 0.00125, "electrons": "47 σ, 52 π, 22 δ, 4 φ", "spin": 3, "S²": 3.76, "highest_filled_level_eV": -2.87, "dipole_D": 0.81, "next_configuration_eV": 0.16, "starts_tried": 21}, {"distance_Å": 1.6, "screening": 0.000946, "electrons": "48 σ, 52 π, 21 δ, 4 φ", "S²": 0.76, "highest_filled_level_eV": -2.91, "dipole_D": 0.58, "next_configuration_eV": 0.35, "starts_tried": 19}, {"distance_Å": 1.8, "screening": 0.000539, "electrons": "48 σ, 52 π, 21 δ, 4 φ", "S²": 0.77, "highest_filled_level_eV": -2.49, "dipole_D": -0.55, "next_configuration_eV": 0.26, "starts_tried": 20}, {"distance_Å": 2.0, "screening": 0.000308, "electrons": "48 σ, 52 π, 21 δ, 4 φ", "S²": 0.8, "highest_filled_level_eV": -2.39, "dipole_D": -2.06, "next_configuration_eV": 0.08, "starts_tried": 22}, {"distance_Å": 2.2, "screening": 0.000177, "electrons": "48 σ, 53 π, 20 δ, 4 φ", "S²": 0.99, "highest_filled_level_eV": -2.38, "dipole_D": -2.93, "next_configuration_eV": 0.02, "starts_tried": 19}, {"distance_Å": 2.4, "screening": 9.99e-05, "electrons": "48 σ, 53 π, 20 δ, 4 φ", "S²": 0.96, "highest_filled_level_eV": -2.38, "dipole_D": -3.1, "next_configuration_eV": 0.09, "starts_tried": 18}, {"distance_Å": 2.6, "screening": 5.65e-05, "electrons": "48 σ, 53 π, 20 δ, 4 φ", "S²": 0.94, "highest_filled_level_eV": -2.41, "dipole_D": -2.95, "next_configuration_eV": 0.13, "starts_tried": 20}, {"distance_Å": 2.8, "screening": 3.2e-05, "electrons": "48 σ, 53 π, 20 δ, 4 φ", "S²": 0.92, "highest_filled_level_eV": -2.45, "dipole_D": -2.66, "next_configuration_eV": 0.14, "starts_tried": 19}, {"distance_Å": 3.0, "screening": 1.82e-05, "electrons": "48 σ, 53 π, 20 δ, 4 φ", "S²": 0.91, "highest_filled_level_eV": -2.48, "dipole_D": -2.27, "next_configuration_eV": 0.13, "starts_tried": 19}, {"distance_Å": 3.25, "screening": 8.81e-06, "electrons": "48 σ, 53 π, 20 δ, 4 φ", "S²": 0.9, "highest_filled_level_eV": -2.51, "dipole_D": -1.74, "next_configuration_eV": 0.11, "starts_tried": 19}, {"distance_Å": 3.5, "screening": 3.88e-06, "electrons": "48 σ, 53 π, 20 δ, 4 φ", "S²": 0.9, "highest_filled_level_eV": -2.54, "dipole_D": -1.26, "next_configuration_eV": 0.09, "starts_tried": 20}, {"distance_Å": 3.75, "screening": 1.19e-06, "electrons": "48 σ, 53 π, 20 δ, 4 φ", "S²": 0.89, "highest_filled_level_eV": -2.56, "dipole_D": -0.85, "next_configuration_eV": 0.07, "starts_tried": 19}]}, "convergence_with_the_basis": [{"distance_Å": 0.6, "r²SCAN_eV": {"double_zeta": 2228.7, "triple_zeta": 2203.4, "quadruple_zeta": 2191.5}, "triple_over_quadruple_in_%": 0.5}, {"distance_Å": 1.0, "r²SCAN_eV": {"double_zeta": 306.3, "triple_zeta": 300.4, "quadruple_zeta": 298.3}, "triple_over_quadruple_in_%": 0.7}, {"distance_Å": 1.6, "r²SCAN_eV": {"double_zeta": 32.81, "triple_zeta": 32.64, "quadruple_zeta": 32.46}, "triple_over_quadruple_in_%": 0.5}, {"distance_Å": 2.4, "r²SCAN_eV": {"double_zeta": 2.315, "triple_zeta": 2.298, "quadruple_zeta": 2.286}, "triple_over_quadruple_in_%": 0.5}], "against_VASP": {"about": "How close VASP's PAW files can come. These are other runs than those above: r²SCAN without spin and with Fermi smearing of 0.3 eV, for the pair and its atoms, so that both codes treat spin and occupations alike. The values are free energies. VASP had its PBE-made files, a cubic box of 11 Å and the stated cutoff. Its error is against PySCF with all electrons, and includes those of its frozen cores, its overlapping spheres, its cutoff and its box, and that of PySCF's basis. The box's reached 3.5% in tests with Cs, at 3 eV. VASP's error is given as a percentage only where the all-electron repulsion is over 3 eV. A null is a run that didn't converge or finish, as VASP's may not where its spheres overlap far.", "values": [{"distance_Å": 1.1, "all_electrons_eV": 200.2, "VASP_eV": {"Xe and Lu_3 at 400 eV": 184.2, "Xe and Lu at 400 eV": 332.7, "Xe_sv_GW and Lu at 900 eV": 332.7}, "error_in_%": {"Xe and Lu_3 at 400 eV": -8.0, "Xe and Lu at 400 eV": 66.2, "Xe_sv_GW and Lu at 900 eV": 66.2}}, {"distance_Å": 1.2, "all_electrons_eV": 135.4, "VASP_eV": {"Xe and Lu_3 at 400 eV": 134.4, "Xe and Lu at 400 eV": 222.7, "Xe_sv_GW and Lu at 900 eV": 203.2}, "error_in_%": {"Xe and Lu_3 at 400 eV": -0.8, "Xe and Lu at 400 eV": 64.4, "Xe_sv_GW and Lu at 900 eV": 50.0}}, {"distance_Å": 1.3, "all_electrons_eV": 93.7, "VASP_eV": {"Xe and Lu_3 at 400 eV": 98.12, "Xe and Lu at 400 eV": 146.3, "Xe_sv_GW and Lu at 900 eV": 127.0}, "error_in_%": {"Xe and Lu_3 at 400 eV": 4.7, "Xe and Lu at 400 eV": 56.2, "Xe_sv_GW and Lu at 900 eV": 35.5}}, {"distance_Å": 1.4, "all_electrons_eV": 65.88, "VASP_eV": {"Xe and Lu_3 at 400 eV": 71.16, "Xe and Lu at 400 eV": 95.07, "Xe_sv_GW and Lu at 900 eV": 81.79}, "error_in_%": {"Xe and Lu_3 at 400 eV": 8.0, "Xe and Lu at 400 eV": 44.3, "Xe_sv_GW and Lu at 900 eV": 24.1}}, {"distance_Å": 1.5, "all_electrons_eV": 46.32, "VASP_eV": {"Xe and Lu_3 at 400 eV": 50.87, "Xe and Lu at 400 eV": 61.71, "Xe_sv_GW and Lu at 900 eV": 53.98}, "error_in_%": {"Xe and Lu_3 at 400 eV": 9.8, "Xe and Lu at 400 eV": 33.2, "Xe_sv_GW and Lu at 900 eV": 16.5}}, {"distance_Å": 1.6, "all_electrons_eV": 32.66, "VASP_eV": {"Xe and Lu_3 at 400 eV": 36.1, "Xe and Lu at 400 eV": 40.52, "Xe_sv_GW and Lu at 900 eV": 36.41}, "error_in_%": {"Xe and Lu_3 at 400 eV": 10.5, "Xe and Lu at 400 eV": 24.0, "Xe_sv_GW and Lu at 900 eV": 11.5}}, {"distance_Å": 1.8, "all_electrons_eV": 16.48, "VASP_eV": {"Xe and Lu_3 at 400 eV": 18.0, "Xe and Lu at 400 eV": 18.57, "Xe_sv_GW and Lu at 900 eV": 17.39}, "error_in_%": {"Xe and Lu_3 at 400 eV": 9.2, "Xe and Lu at 400 eV": 12.7, "Xe_sv_GW and Lu at 900 eV": 5.6}}, {"distance_Å": 2.0, "all_electrons_eV": 8.382, "VASP_eV": {"Xe and Lu_3 at 400 eV": 8.912, "Xe and Lu at 400 eV": 9.114, "Xe_sv_GW and Lu at 900 eV": 8.609}, "error_in_%": {"Xe and Lu_3 at 400 eV": 6.3, "Xe and Lu at 400 eV": 8.7, "Xe_sv_GW and Lu at 900 eV": 2.7}}, {"distance_Å": 2.2, "all_electrons_eV": 4.275, "VASP_eV": {"Xe and Lu_3 at 400 eV": 4.421, "Xe and Lu at 400 eV": 4.583, "Xe_sv_GW and Lu at 900 eV": 4.347}, "error_in_%": {"Xe and Lu_3 at 400 eV": 3.4, "Xe and Lu at 400 eV": 7.2, "Xe_sv_GW and Lu at 900 eV": 1.7}}, {"distance_Å": 2.4, "all_electrons_eV": 2.194, "VASP_eV": {"Xe and Lu_3 at 400 eV": 2.218, "Xe and Lu at 400 eV": 2.333, "Xe_sv_GW and Lu at 900 eV": 2.218}}]}, "notes_on_the_results": {"doubts": ["At 3, 3.25, 3.5, 3.75 Å a coupled-cluster amplitude is over 0.25, so one determinant describes the pair poorly, and MP2 and CCSD(T) are less sure there."]}, "run_times": ["a free atom's levels in PySCF, in r²SCAN and then Hartree–Fock, to choose its frozen core, 2 runs (1 atoms): 4 to 18 s each on 16 vCPUs (AMD EPYC).", "all-electron runs of a free atom in PySCF: a search of its configurations in r²SCAN, and then LDA, PBE0, ωB97M-V, Hartree–Fock, MP2 and CCSD(T), 2 runs (1 atoms): 23 to 147 s each on 16 vCPUs (AMD EPYC).", "all-electron runs of the pair at each distance in PySCF: a search of its configurations in r²SCAN, and then LDA, PBE0, ωB97M-V, Hartree–Fock, MP2 and CCSD(T) (2 atoms): 17,099 s on 32 vCPUs (AMD EPYC).", "a search of the pair's configurations, in all-electron Hartree–Fock in PySCF (2 atoms): 10,075 s on 32 vCPUs (AMD EPYC).", "all-electron runs of a free atom in PySCF, from each high-spin filling of its s and d orbitals: r²SCAN, LDA, PBE0, ωB97M-V, Hartree–Fock, MP2 and CCSD(T) (1 atoms): 289 s on 16 vCPUs (Intel Xeon).", "all-electron r²SCAN single points without spin in PySCF, of the pair and its atoms (2 atoms): 611 s on 16 vCPUs (Intel Xeon)."]}